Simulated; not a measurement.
{"formula": "LuAu4", "space_group": "I4/m", "property": "orbital make-up of the electronic states", "method": {"name": "r²SCAN, with Löwdin's projections of the states", "program": "our DFT code", "known_error": "In our tests on 61 crystals, our DFT code and VASP agreed within 0.05 eV on a centre and 1 point on a share nine times in ten, but another choice of orbitals often changes a share by 10 to 60% of itself, and typically moves a centre by 0.1 eV, or by 0.3 for an early metal's d and 0.7 for a metal's p."}, "notes": ["Our DFT code projects the states on free atoms' orbitals, made orthogonal by Löwdin's method, and our own script averages over energy, so counts and shares are approximate.", "A shell's centre is the mean energy of the middle 80% of its filled states, over all its element's atoms, and its marks are the means around their 10% and 90% points. Its count includes its share of the bonds, so a formally empty shell has one too.", "Energies are from the Fermi level, and states are counted down to −12 eV, or −17 for Lu 5d. A shell may have gaps between its marks, so its centre is a mean and needn't be a level. Weight in a distant band can pull a mark far out, and the centre too.", "Densities of states are of both spins, and are converged to about 5%, except beside narrow peaks and in dips. Those at the Fermi level are averaged over about 0.1 eV, so beside a steep edge they take in its tail.", "The d shell of Lu is wide enough to take in part of the neighbours' states, so its weight in the filled states and at the Fermi level can be too high.", "r²SCAN puts Lu's filled 4f levels too high, so their centre is too shallow.", "These states are calculated without spin–orbit coupling, which would split Au 5d and Lu 4f."], "caution": "Some of these results are doubtful; see the notes after them.", "structure": {"cell": {"a": 6.706, "c": 4.122}, "sites": [["Lu", "2a", 0, 0, 0], ["Au", "8h", 0.2, 0.3985, 0]], "relaxed_in": "r²SCAN", "starting_structure": "a calculated one from the Materials Project"}, "values": {"filled_shells": {"Lu 5d": {"electrons_per_atom": 2.4, "centre_eV": -3.49, "lower_mark_eV": -6.7, "upper_mark_eV": -0.4}, "Lu 4f": {"electrons_per_atom": 14.0, "centre_eV": -5.05, "lower_mark_eV": -5.2, "upper_mark_eV": -4.8}, "Au 5d": {"electrons_per_atom": 9.7, "centre_eV": -4.7, "lower_mark_eV": -6.4, "upper_mark_eV": -3.0}}, "states_at_the_fermi_level_per_eV_per_atom": 0.27, "mean_states_per_eV_per_atom_in_ranges_from_the_fermi_level": {"−1.5 to 0 eV": 0.3, "−0.3 to 0 eV": 0.29, "0 to 0.3 eV": 0.22, "0 to 1.5 eV": 0.26}, "shares_at_the_fermi_level_percent": {"Lu 5d": 39, "Au 5d": 15, "the rest": 46}, "states_at_the_fermi_level_per_eV_per_atom_of_its_element": {"Lu 5d": 0.53, "Lu 4f": 0.001, "Au 5d": 0.05}}, "ground_state": {"method": "r²SCAN", "program": "our DFT code", "energy_above_hull_meV_per_atom": 0, "magnetic_order": "none"}, "notes_on_the_results": {"notes": ["Within 1.5 eV of the Fermi level the density of states, per eV and atom and averaged over about 0.1 eV, is highest (0.44) at the upper end of that range. Within 1.5 eV of the Fermi level it is lowest (0.15) at +0.70 eV.", "The rest of the states lies in shells that aren't named, such as most elements' outer s, or in no orbital, as between the atoms. At the Fermi level it is so large that the named shells are a poor description. Most metals' empty p shells aren't projected on, so their neighbours' counts and shares take in part of that weight."]}, "run_times": {"this_property": ["Our DFT code, r²SCAN single point with density of states (5 atoms, 10×10×10 k-mesh, 19×19×19 k-mesh for the density of states): 30 s on 16 vCPUs (AMD EPYC)."]}}